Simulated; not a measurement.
{"formula": "NiTiO3", "space_group": "R-3", "property": "relaxed structure and ground state", "method": {"name": "PBE", "program": "VASP 6.6.1", "in_general": "The crystal is relaxed with density functional theory in VASP, a plane-wave PAW code, using PBE, a GGA functional, with spin. DFT starts from a learned potential's guess (PET-MAD or PET-OMat) where that lies near the starting structure, and from the starting structure too where the guess goes far. A few collinear magnetic orders are tried wherever a moment survives, and the relaxation keeps the starting symmetry unless such an order lowers it. All this is at 0 K, for perfectly ordered crystals, without zero-point energy, spin–orbit coupling, a Hubbard U or long-range dispersion forces. VASP gives the energies, forces and stresses, and our own optimiser moves the atoms and the cell, with the stress corrected for the finite cutoff."}, "caution": "Some of these results are doubtful; see the notes after them.", "structure": {"cell": {"a": 5.059, "c": 13.842}, "sites": [["Ni", "6c", 0, 0, 0.1519], ["Ti", "6c", 0, 0, 0.3575], ["O", "18f", 0.0129, 0.698, 0.2527]], "relaxed_in": "PBE", "starting_structure": "a measured one from the Crystallography Open Database", "before_relaxation": {"space_group": "R-3", "cell": {"a": 5.032, "c": 13.792}, "sites": [["Ni", "6c", 0, 0, 0.1494], ["Ti", "6c", 0, 0, 0.3555], ["O", "18f", 0.0178, 0.7027, 0.2545]]}}, "values": {"volume_Å3_per_atom": 10.23, "density_g_per_cm3": 5.02, "formation_energy_eV_per_atom": -2.079, "band_gap_eV": 1.25, "least_direct_gap_eV": 1.28, "magnetic_order": "antiferromagnetic", "net_spin_moment_μB_per_formula_unit": 0.0, "largest_atomic_spin_moment_μB": 1.5}, "measured": ["Measured at an unlisted temperature: a = 5.032 Å and c = 13.792 Å (Liferovich and Mitchell, Physics and Chemistry of Minerals, 2005; COD 9007389). The relaxed volume is 1.4% larger. In the measured cell, the relaxed fractional coordinates put every atom within 0.04 Å of its measured place."], "notes_on_the_results": {"notes": ["Relaxed NiTiO₃: space group R-3, 10 atoms in the primitive cell, 10.23 Å³ per atom, 5.02 g/cm³", "Neighbours: Ni has 6 O (3 at 2.05 and 3 at 2.09 Å) [NiO₆ octahedron, angles 80 to 99°]. Ti has 6 O (3 at 1.88 and 3 at 2.13 Å) [TiO₆ octahedron, uneven bonds, angles 79 to 104°]. O has 2 Ti at 1.88 and 2.13 Å and 2 Ni at 2.05 and 2.09 Å. The shortest Ni–Ti distance is 2.85 Å, Ni–Ni 2.95 Å and Ti–Ti 3.00 Å.", "Formation energy: −2.079 eV per atom, from ferromagnetic fcc Ni (space group Fm-3m), hcp Ti (space group P6_3/mmc) and O₂ molecules.", "Magnetism: antiferromagnetic, with no net moment. Spins are opposed in all of the Ni–Ni pairs at 2.95 Å and in all at 4.21 Å. The spins form alternating (012) layers, 1.4 to 2.2 Å apart. The moments within atomic spheres, whose radii are about 0.4 of each atom's shortest bond and so grow with it, are Ni ±1.50 μB.", "This is the lowest state found from nine collinear starts. On the structure relaxed from parallel spins, rougher runs with fewer k-points give the states these energies in meV per Ni, by the share of Ni–Ni pairs that are opposed: none at 2.95 Å and all at 4.19 Å, −11.0; this order (all at 2.95 Å and all at 4.19 Å), −10.6; all at 2.95 Å and none at 4.19 Å, −10.3; 2/3 at 2.95 Å and none at 4.19 Å, −9.1; parallel, 0. With each relaxed and with the full k-points, this state lies 11.4 meV per Ni below parallel spins. The order that is lowest in the list has no final run to set against this one, so the pattern of the opposed spins is in doubt. The list leaves out further states, from −6.8 up.", "Band gap (PBE): 1.25 eV, indirect, from a point near k = (0.16, 0.36, 0.62) to the zone-boundary point k = (0, 0.5, 1). At their nearest, the two edges' k-points lie 0.28 Å⁻¹ apart. The least direct gap is 1.28 eV, at the zone-boundary point k = (0, 0.5, 1). Here k is in the reciprocal axes of the conventional cell."], "on_the_method": {"caveats": ["The order that is lowest in the list has no final run to set against this one, so the pattern of the opposed spins is in doubt."]}}, "run_times": {"this_calculation": ["VASP, PBE single point, 7 runs (10 atoms): from 25 s (50 k-points, light settings) to 1.7 min (6×6×6 k-mesh, spin-polarised) on 16 vCPUs (AMD EPYC), summing to 5.7 min.", "VASP, PBE single point, 6 runs (20 atoms, spin-polarised, light settings): from 50 s (25 k-points) to 2.4 min (32 k-points) on 32 vCPUs (AMD EPYC), summing to 9.6 min.", "The learned potential PET-OMat, finite-difference Hessian to precondition DFT's relaxation, 2 runs (10 atoms): 7 to 14 s each on 4 vCPUs (AMD EPYC).", "VASP, PBE relaxation, 2 runs (10 atoms, 4×4×4 k-mesh, spin-polarised): 99 s (2 steps) and 3.2 min (3 steps) on 16 vCPUs.", "VASP, PBE single point with band energies (10 atoms, 6×6×6 k-mesh, bands at 113 k-points, spin-polarised): 2.9 min on 16 vCPUs (AMD EPYC).", "Together these used 8.7 vCPU-hours."]}}